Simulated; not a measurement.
{"formula": "Na2MnSnS4", "space_group": "C2", "property": "effective masses", "method": {"name": "r²SCAN+rVV10 without spin–orbit coupling or phonons, as the bare bands' conductivity masses, averaged over each edge's carriers at 300 K", "program": "The DFT code and BoltzTraP2 26.3.1", "known_error": "We have no test on magnets or on bands as narrow as its holes', whose masses depend strongly on the functional, and whose real carriers often hop as small polarons."}, "notes": ["A carrier's mass is the harmonic mean over directions.", "The distance to the next band is the least at one k-point, among the states within 0.1 eV of the edge.", "The moments are held in their order, which a real crystal may have lost at 300 K. Another order, even of nearly the same energy, can halve or double a heavy mass.", "The remaining notes are on the crystal's structure and ground state.", "Without a U, the gap in r²SCAN+rVV10 of a compound with moments on an open d shell can be several times too narrow.", "r²SCAN+rVV10 can choose the wrong magnetic order, or give one to a crystal that really has none."], "caution": "The crystal's structure or ground state is in some doubt; see the notes after the results.", "structure": {"cell": {"a": 8.5, "b": 8.515, "c": 6.593, "beta": 130.07}, "sites": [["Na", "2a", 0, 0, 0], ["Na", "2b", 0, 0.2313, 0.5], ["Mn", "2a", 0, 0.4487, 0], ["Sn", "2b", 0, 0.6831, 0.5], ["S", "4c", 0.2105, 0.5204, 0.4603], ["S", "4c", 0.2328, 0.7929, 0.939]], "relaxed_in": "r²SCAN+rVV10", "starting_structure": "a calculated one, made by putting other elements into a structure from the Materials Project or the Crystallography Open Database and relaxing it with the learned potential PET-OMat"}, "values": {"electron_mass_mₑ": 0.55, "electron_masses_by_direction_mₑ": {"at 10° from the normal to the bc plane": 0.47, "along b": 0.54, "at 10° from c": 0.66}, "electron_density_of_states_mass_mₑ": 0.5, "effective_density_of_conduction_states_at_300_K_per_cm3": 9e+18, "distance_to_the_next_conduction_band_of_its_spin_eV": 0.42, "hole_mass_mₑ": 5.7, "hole_masses_by_direction_mₑ": {"along b": 3.5, "at 10° from c": 7.2, "at 10° from the normal to the bc plane": 9.9}, "hole_density_of_states_mass_mₑ": 8.0, "effective_density_of_valence_states_at_300_K_per_cm3": 5.7e+20, "distance_to_the_next_valence_band_of_its_spin_eV": 0.33}, "ground_state": {"method": "r²SCAN+rVV10", "program": "dft", "energy_above_hull_meV_per_atom": 44, "magnetic_order": "antiferromagnetic"}, "notes_on_the_results": {"notes": ["The magnetic cell is twice as large as the crystal's primitive cell. That folds the bands, so the next band can be the same one, brought from another wavevector.", "The remaining notes are on the crystal's structure and ground state.", "The crystal's relaxation moved far from the starting structure."]}, "run_times": {"this_property": ["r²SCAN+rVV10 single point with band energies, 7 runs (16 atoms, 108 k-points, spin-polarised): from 19 s (bands at 1 k-point) to 3.2 min (bands at 320 k-points) on 16 vCPUs (Intel Xeon), summing to 9.3 min.", "BoltzTraP2, band interpolation and Boltzmann transport (16 atoms, 8 bands, 441 irreducible k-points): 16 s on 4 vCPUs (AMD EPYC).", "Together these used 2.5 vCPU-hours."]}}